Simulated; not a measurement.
{"formula": "K2AgAuO4", "space_group": "Amm2", "property": "refractive index and optical absorption", "method": {"name": "r²SCAN by independent particles, moved to HSE06's gap, without excitons, local fields, phonons or spin–orbit coupling", "program": "dft", "known_error": "In our tests on 54 crystals with direct gaps over 1.2 eV, it missed the refractive index measured below the gap by 3% on average, while Abbe numbers were about a quarter too high, and absorption near the edge was often only half the measured."}, "notes": ["If p, d or f levels of Au form a band edge, spin–orbit coupling mixes them, which can brighten a weak or forbidden transition, though not one that parity forbids, and can shrink the spread between polarisations.", "The onsets share the error of HSE06's gap. In our one test on a compound with trivalent Cu, Ag or Au, the mixed-valent AgO, HSE06's gap was a few tenths of an eV narrower than the measured one, though it often overstates other metals' gaps between d levels.", "Coordinates of k are in the reciprocal axes of the conventional cell.", "The remaining notes are on the crystal's structure and ground state.", "r²SCAN puts Cu's and Ag's filled d levels too high, so such a compound's gap is typically 0.8 to 1.5 eV too narrow, and can close."], "caution": "Some of these results are doubtful; see the notes after them.", "structure": {"cell": {"a": 5.957, "b": 4.199, "c": 12.068}, "sites": [["K", "2a", 0, 0, 0], ["K", "2b", 0.5, 0, 0.4152], ["Ag", "2a", 0, 0, 0.7109], ["Au", "2b", 0.5, 0, 0.7051], ["O", "4c", 0.2428, 0, 0.597], ["O", "4c", 0.2544, 0, 0.8192]], "relaxed_in": "r²SCAN", "starting_structure": "a calculated one from the Open Quantum Materials Database"}, "values": {"refractive_index_at_long_wavelengths": 1.96, "electronic_permittivity": 3.85, "refractive_index_at_589_nm": 2.06, "refractive_index_at_589_nm_by_polarisation": {"along a": 2.34, "along b": 1.63, "along c": 2.15}, "birefringence_at_long_wavelengths": 0.596, "birefringence_at_589_nm": 0.706, "abbe_number": null, "onset_of_direct_absorption_at_1_per_μm_eV": 3.02, "onset_above_band_gap_eV": 0.72, "onset_of_direct_absorption_at_10_per_μm_eV": 3.32, "direct_absorption_at_589_nm_per_μm": 0, "efficiency_of_an_ideal_solar_cell_0.5_μm_thick_by_direct_absorption_percent": 3.7}, "ground_state": {"method": "r²SCAN", "program": "dft", "energy_above_hull_meV_per_atom": 12, "magnetic_order": "none"}, "notes_on_the_results": {"notes": ["Every transition is moved up by 1.27 eV, which makes the least direct gap 2.75 eV, as in HSE06. The band gap in HSE06 is 2.30 eV, and without phonons nothing is absorbed between the two.", "The transition across r²SCAN's least direct gap, at the zone-boundary point k = (0.5, 0, 1), is forbidden or nearly so: its Kane energy 2|p|²/m is under 0.01 eV. The first transition at that point whose mean Kane energy is 1 eV or more lies 1.45 eV higher.", "Some polarisation reaches 1 per μm at 2.99 eV, and at 6.26 eV all of them do, a spread of 3.27 eV. By axis, it is first reached at 3.03 eV along a, 6.26 eV along b and 2.99 eV along c.", "Up to 10 eV, the mean ε₂, smoothed by 0.1 eV, has 5 peaks, of which the lowest in energy and the most prominent are 1.4 at 3.4 eV, 5.2 at 4.4 eV, 5.8 at 5.6 eV and 3.3 at 7.2 eV.", "The mean index rises by 0.0913 from 656 to 486 nm, for an Abbe number of 11.6, which doesn't count, since with phonons the crystal would absorb some of that light across its indirect gap.", "Sunlight (AM1.5G) offers 9.0 mA/cm² above the band gap of 2.30 eV, of which a film 500 nm thick on a mirror, with no reflection at its front, absorbs 2.1 by direct transitions. With only the radiative loss of a perfect absorber with that gap, a film's efficiency would be 3.7%. With so indirect a gap a real film also absorbs with a phonon's help, as silicon does, and could be far more efficient.", "Spin–orbit coupling, which is left out, narrows the least direct gap by 0.14 eV, and may move the onsets by as much.", "In hindsight, the test on AgO probably shows no error of HSE06's."]}, "run_times": {"this_property": ["HSE06 single point with band energies (8 atoms, 135 k-points, bands at 8 k-points): 29 s on 16 vCPUs (AMD EPYC).", "r²SCAN single point with independent-particle optics (8 atoms, 120 k-points, 60-point k-mesh for the optics, 71 bands, k·p interpolation between the k-points): 33 s on 4 vCPUs (AMD EPYC).", "r²SCAN single point with independent-particle optics (8 atoms, 120 k-points, 1 k-point for the optics, 12 empty bands): 12 s on 4 vCPUs (AMD EPYC).", "Together these used 11 vCPU-minutes."]}}